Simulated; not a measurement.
{"formula": "NaCrTi2O6", "space_group": "C2/c", "property": "electric field gradients and quadrupole couplings", "method": {"name": "r²SCAN+U (U = 1 eV on Cr and 1.4 eV on Ti)", "program": "dft", "known_error": "In our tests on 74 crystals, none a known magnet or with a U, 83 quadrupole couplings lay typically 10% from the measured ones, but small ones can be far off, and in four salts with nearly degenerate d orbitals Fe's Mössbauer splittings were mostly 1.6 to 3 times too large."}, "notes": ["The gradients are for atoms at rest. Vzz is the tensor's principal value of largest size. A coupling is the size of eQVzz/h, for the isotope's tabulated quadrupole moment Q (Stone, IAEA, INDC(NDS)-0833, 2021). A site's number counts its element's sites in the structure's order.", "The gradients are those of the magnetic state, whose order, uneven filling of the orbitals or slight distortion can give a site a gradient or an asymmetry that the structure's symmetry forbids. Where it makes a site's atoms differ, the largest is given. An NQR line leaves out the hyperfine field of that order, which would split it.", "The remaining notes are on the crystal's structure and ground state.", "In our tests on oxides, the gap in r²SCAN with a U missed measured ones by 0.5 eV on average, and was about as often too wide as too narrow.", "r²SCAN+U can choose the wrong magnetic order, or give one to a crystal that really has none."], "caution": "Some of these results are doubtful; see the notes after them.", "values": {"sites": {"Na": {"Vzz_1e21_V_per_m2": -1.41, "asymmetry": 0.85, "Vzz_axis": "along b", "isotope": "23Na", "quadrupole_coupling_size_MHz": 3.55, "highest_NQR_line_MHz": 1.97}, "Cr": {"Vzz_1e21_V_per_m2": 0.7, "asymmetry": 0.7, "isotope": "53Cr", "quadrupole_coupling_size_MHz": 2.54, "highest_NQR_line_MHz": 1.37}, "Ti": {"Vzz_1e21_V_per_m2": 3.04, "asymmetry": 0.73, "isotope": "49Ti", "quadrupole_coupling_size_MHz": 18.2, "highest_NQR_line_MHz": 3.67}, "O1": {"Vzz_1e21_V_per_m2": -3.51, "asymmetry": 0.24, "isotope": "17O", "quadrupole_coupling_size_MHz": 2.18, "highest_NQR_line_MHz": 0.645}, "O2": {"Vzz_1e21_V_per_m2": 1.72, "asymmetry": 0.32, "isotope": "17O", "quadrupole_coupling_size_MHz": 1.07, "highest_NQR_line_MHz": 0.314}, "O3": {"Vzz_1e21_V_per_m2": -3.0, "asymmetry": 0.92, "isotope": "17O", "quadrupole_coupling_size_MHz": 1.85, "highest_NQR_line_MHz": 0.497}}}, "structure": {"cell": {"a": 10.82, "b": 8.95, "c": 5.498, "beta": 112.21}, "sites": [["Na", "4e", 0, 0.2001, 0.25], ["Cr", "4e", 0, 0.5743, 0.25], ["Ti", "8f", 0.2253, 0.1048, 0.8364], ["O", "8f", 0.097, 0.4163, 0.1406], ["O", "8f", 0.1502, 0.0225, 0.5033], ["O", "8f", 0.1498, 0.2887, 0.7772]], "relaxed_in": "r²SCAN+U (U = 1 eV on Cr and 1.4 eV on Ti)", "starting_structure": "a calculated one from the Open Quantum Materials Database"}, "ground_state": {"method": "r²SCAN+U", "program": "dft", "energy_above_hull_meV_per_atom": 43, "magnetic_order": "antiferromagnetic"}, "notes_on_the_results": {"notes": ["Where the asymmetry is near 1, Vzz's sign and axis say little."]}, "run_times": {"this_property": ["r²SCAN+U single point with electric field gradients (40 atoms, 84 k-points, spin-polarised): 38 s on 16 vCPUs (AMD EPYC)."]}}